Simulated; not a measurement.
{"formula": "LiVP2O7", "space_group": "P2_1", "property": "lattice thermal conductivity", "of": {"temperature_K": 600}, "method": {"name": "the phonons' Boltzmann equation with three-phonon, four-phonon and isotope scattering but none by spins, and wave-like tunnelling between branches, on forces from r²SCAN+U", "program": "The DFT code, phono3py 4.13 and FourPhonon 1.3, with our own scripts for the force constants", "known_error": "In our test of r²SCAN near 300 K on 44 crystals that are bonded in three dimensions, it lay typically 13% above single crystals' measured values and 50% above polycrystals', and one in ten was off by a factor of 2. None of those was a metal or a magnet, or held hydrogen."}, "notes": ["The crystal is taken as perfectly ordered, and any mixing of its elements on one kind of site, as in a solid solution, would usually lower the conductivity, and greatly if their masses differ widely.", "The conductivity is a mean over directions, for the perfect lattice as it is at 0 K, whether or not that survives to this temperature.", "The force constants were fitted to the forces in 142 randomly displaced supercells, with Born charges found by perturbation theory with PBEsol+U, on the crystal as relaxed in that, with a U of 2.4 eV on V.", "The forces are those of the ferromagnetic state that was calculated, at 0 K. Heat that the spins carry is left out, and so is their scattering of phonons. That scattering would lower the lattice's part, above all where the spins are disordered. In our test at 300 K, MnF₂, MnO and MnTe, and NiO and Fe₂O₃ with a U, came out at 0.7 to 1.4 times their measured conductivities, but Cr₂O₃ at 3.4 times.", "The strongest bonds set the cubic forces' share, which says little of a loosely held atom.", "The carriers' medians are weighted by the heat that each mode carries, and that of the free path needn't be the product of the other two. These medians follow whichever modes still carry the heat, so more scattering can raise them.", "Branches are counted from the lowest at each wavevector.", "The phonons' mesh has 315 wavevectors, and a listed mode's share of the heat is that of all its equivalent wavevectors together. The modes nearest Γ also stand for the longer waves that the mesh misses, so their shares, and those of the lowest frequencies, depend on the mesh. The four-phonon rates are sampled at random, so the lifetime and share of a mode that is scattered mostly that way can be far off.", "Tunnelling between branches is in the conductivity, and is left out of the shares of the heat and of the medians.", "An element's sites are numbered in the order in which the structure lists them.", "The heat capacity and the diffusivity too are the vibrations' alone.", "Wavevectors q are in the reciprocal axes of the conventional cell.", "The remaining notes are on the crystal's structure and ground state.", "In our tests on oxides, the gap in r²SCAN with a U missed measured ones by 0.5 eV on average, and was about as often too wide as too narrow.", "r²SCAN+U can choose the wrong magnetic order, or give one to a crystal that really has none."], "values": {"conductivity_W_per_m_K": 2.7, "conductivity_by_axis_W_per_m_K": {"a": 3.0, "b": 2.8, "c": 2.6}, "principal_conductivities_W_per_m_K": [2.3, 2.8, 3.1], "isotopically_pure_conductivity_W_per_m_K": 2.7, "conductivity_in_100_nm_grains_W_per_m_K": 2.2, "conductivity_by_axis_within_one_100_nm_grain_W_per_m_K": {"a": 2.5, "b": 2.2, "c": 2.1}, "frequency_below_which_heat_is_carried_in_100_nm_grains_cm-1": {"50%": 70, "90%": 241}, "percent_of_heat_by_the_lowest_three_branches_in_100_nm_grains": 73, "lattice_thermal_diffusivity_mm2_per_s": 0.91, "isochoric_heat_capacity_MJ_per_m3_K": 3.0, "heat_carriers": {"median_free_path_nm": 23, "median_speed_km_per_s": 3.6, "median_lifetime_ps": 5.2, "percent_of_heat_capacity_that_carries_half_the_heat": 0.36}, "frequency_below_which_heat_is_carried_cm-1": {"50%": 62, "90%": 188}, "percent_of_heat_by_frequency_cm-1": {"0 to 50": 35, "50 to 100": 42, "100 to 150": 10, "150 to 200": 4, "200 to 250": 2, "250 to 300": 2, "300 to 350": 1, "over 350": 4}, "percent_of_heat_by_branch": {"1": 28, "2": 28, "3": 23, "4": 3, "5": 2, "6": 2, "7 to 66": 14}, "modes_that_carry_the_most_heat": [{"branch": 3, "at": "q = (1/9, 0, 0)", "equivalent_wavevectors": 2, "frequency_cm-1": 53, "speed_km_per_s": 6.8, "lifetime_ps": 10, "percent_of_heat": 4.3}, {"branch": 3, "at": "q = (0, 1/5, 0)", "equivalent_wavevectors": 2, "frequency_cm-1": 51, "speed_km_per_s": 5.6, "lifetime_ps": 12, "percent_of_heat": 3.6}, {"branch": 3, "at": "q = (0, 0, 1/7)", "equivalent_wavevectors": 2, "frequency_cm-1": 48, "speed_km_per_s": 6.8, "lifetime_ps": 8.9, "percent_of_heat": 3.2}, {"branch": 2, "at": "q = (0, 1/5, 0)", "equivalent_wavevectors": 2, "frequency_cm-1": 41, "speed_km_per_s": 4.9, "lifetime_ps": 12, "percent_of_heat": 2.8}, {"branch": 2, "at": "q = (0, 1/5, 1/7)", "equivalent_wavevectors": 4, "frequency_cm-1": 44, "speed_km_per_s": 4.1, "lifetime_ps": 11, "percent_of_heat": 2.7}, {"branch": 1, "at": "q = (1/9, 0, 0)", "equivalent_wavevectors": 2, "frequency_cm-1": 28, "speed_km_per_s": 3.7, "lifetime_ps": 22, "percent_of_heat": 2.6}, {"branch": 1, "at": "q = (0, 1/5, 1/7)", "equivalent_wavevectors": 4, "frequency_cm-1": 38, "speed_km_per_s": 3.4, "lifetime_ps": 15, "percent_of_heat": 2.6}, {"branch": 1, "at": "q = (0, 1/5, 0)", "equivalent_wavevectors": 2, "frequency_cm-1": 35, "speed_km_per_s": 4.2, "lifetime_ps": 16, "percent_of_heat": 2.6}], "heat_capacity_weighted_anharmonic_linewidth_percent_of_frequency": 3.8, "cubic_forces_at_classical_thermal_displacements_percent_of_harmonic": 19, "four_phonon_percent_of_heat_carrying_phonons_scattering": 23, "tunnelling_percent_of_conductivity": 23}, "structure": {"cell": {"a": 4.819, "b": 8.16, "c": 6.989, "beta": 108.83}, "sites": [["Li", "2a", 0.1733, 0, 0.1685], ["V", "2a", 0.2143, 0.359, 0.2275], ["P", "2a", 0.213, 0.0733, 0.5853], ["P", "2a", 0.4025, 0.6798, 0.0244], ["O", "2a", 0.0506, 0.5345, 0.3505], ["O", "2a", 0.1341, 0.1586, 0.3827], ["O", "2a", 0.1885, 0.8229, 0.9809], ["O", "2a", 0.2477, 0.516, 0.0072], ["O", "2a", 0.3898, 0.1819, 0.0999], ["O", "2a", 0.3997, 0.9216, 0.5888], ["O", "2a", 0.4058, 0.2064, 0.7439]], "relaxed_in": "r²SCAN+U (U = 1 eV on V)", "starting_structure": "a calculated one from the Materials Project"}, "ground_state": {"method": "r²SCAN+U", "program": "dft", "energy_above_hull_meV_per_atom": 0, "magnetic_order": "ferromagnetic"}, "notes_on_the_results": {"notes": ["The direction of the lowest principal value lies 21° from the normal to a and b.", "The conductivity would be 27% higher without four-phonon scattering, and unchanged in the relaxation-time approximation.", "Our own correction for the longest sound waves, which phono3py's mesh samples poorly, gives 15% of the conductivity.", "The grains' walls are taken to scatter every phonon. The conductivity in grains includes 0.62 W/(m K) of tunnelling, which was calculated again with the walls' scattering added to the modes' widths. The values by axis within one grain include tunnelling.", "Tunnelling isn't calculated again for the mean values without four-phonon scattering and with one isotope of each element, but is held at 0.62 W/(m K).", "By the fitted force constants, the lowest optical mode at Γ is 99 cm⁻¹, with 61% of its kinetic energy on O (16% on O5 and 11% on O2) and 31% on P (18% on P2 and 14% on P1); and the lowest mode of the waves that double the cell, at q = (0, 0, 1/2), is 64 cm⁻¹, moving the atoms mostly along a, with 52% of its kinetic energy on O (13% on O1), 27% on P (15% on P2 and 12% on P1) and 18% on V. A mode can be low because its atoms are heavy, so these shares needn't show which atom is held most loosely.", "A separate calculation of its harmonic spectrum, by frozen waves, found no imaginary mode at its own wavevectors."]}, "run_times": {"this_property": ["Drawing of randomly displaced supercells: 5 s on 4 vCPUs (AMD EPYC).", "r²SCAN+U single point, 146 runs (spin-polarised): from 23 s (66 atoms, 2×2×2 k-mesh) to 7.0 min (110 atoms, 2×2×2 k-mesh) on 16 vCPUs (AMD EPYC), summing to 2.4 h.", "PBEsol+U single point, 4 runs (22 atoms, spin-polarised): from 11 s (20 k-points, light settings) to 24 s (40 k-points) on 4 vCPUs (AMD EPYC), summing to 64 s.", "PBEsol+U single point (22 atoms, 144 k-points, spin-polarised): 24 s on 16 vCPUs (AMD EPYC).", "PBEsol+U search for the lowest filling of the orbitals, 2 runs (22 atoms, 12 k-points, spin-polarised, light settings): 11 to 90 s each on 4 vCPUs.", "PBEsol+U relaxation (22 atoms, 40 k-points, spin-polarised, 6 steps): 18 s on 16 vCPUs (AMD EPYC).", "PBEsol+U single point with band energies, 3 runs (22 atoms, 144 k-points, spin-polarised): from 25 s (bands at 11 k-points) to 41 s (bands at 110 k-points) on 16 vCPUs (AMD EPYC), summing to 95 s.", "PBEsol+U DFPT permittivity and Born charges with their ground state (22 atoms, 60 k-points, further k-points of its own for the field's response, spin-polarised): 65 s on 16 vCPUs (AMD EPYC).", "phono3py and FourPhonon, phonon Boltzmann transport with three-phonon scattering and randomly sampled four-phonon processes, after a fit of force constants to given forces (22 atoms, 315 three-phonon q-points): 18 min on 16 vCPUs (AMD EPYC).", "Together these used 44 vCPU-hours."]}}